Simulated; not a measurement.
{"formula": "Al6C3N2", "space_group": "R-3m", "property": "surface energy and work function", "of": {"face": "(1 0 -1 1)", "termination": "Al, with N at 0.13 Å beneath it as cut"}, "method": {"name": "r²SCAN on a slab", "program": "dft", "known_error": "In our r²SCAN tests, work functions were 0.2 eV too low on average and up to 0.7 (37 faces of 16 crystals), and five elements' mean surface energies within 21% of measurement; compounds' are untested."}, "notes": ["The surface stress is rough: in our test on one face of a metal, it went from 0.8 to 1.9 N/m with the mesh and the thickness.", "The cut breaks 9.1 Al–C (1.92 to 2.13 Å) and 4.6 Al–N (2.01 Å) bonds per nm², for the two new faces together.", "The slab is bare and stoichiometric. A learned potential (PET-OMat) chose its cut and starting positions, from which r²SCAN relaxed it. A reconstruction may have been missed, and no other thickness was tried."], "caution": "Some of these results are doubtful; see the notes after them.", "structure": {"cell": {"a": 3.256, "c": 40.255}, "sites": [["Al", "6c", 0, 0, 0.0873], ["Al", "6c", 0, 0, 0.1893], ["Al", "6c", 0, 0, 0.3087], ["C", "3a", 0, 0, 0], ["C", "6c", 0, 0, 0.1349], ["N", "6c", 0, 0, 0.2637]], "relaxed_in": "r²SCAN", "starting_structure": "a measured one from the Crystallography Open Database", "slab": {"atoms": 44, "thickness_A": 11.3, "surface_cell": {"a": 3.26, "b": 13.55, "gamma": 96.9}}}, "values": {"surface_energy_J_per_m2": 1.54, "work_function_eV": null, "tensile_surface_stress_averaged_over_directions_N_per_m": 0.4, "outer_atoms_move_out_from_slab_middle_A": {"Al": -0.37}}, "ground_state": {"method": "r²SCAN", "program": "dft", "energy_above_hull_meV_per_atom": 101, "magnetic_order": "none"}, "notes_on_the_results": {"notes": ["The crystal has next to no gap, but the slab has one of 0.92 eV, and its Fermi level is taken at the middle of that. So its levels are unreliable, and aren't given as values.", "The remaining notes are on the crystal's structure and ground state.", "The ground state's bands, in r²SCAN, touch or overlap only slightly, and that functional can close a real gap."]}, "run_times": {"this_property": ["The learned potential PET-OMat, first guess at the structure, which DFT may not use (11 atoms): 9 s on 4 vCPUs (AMD EPYC).", "The learned potential PET-OMat, screening and relaxations of candidate slabs, 3 runs (at most 112 atoms): from 2.2 min (1 face) to 5.0 min (13 faces) on 16 vCPUs, summing to 9.6 min.", "r²SCAN relaxation in a fixed cell, 3 runs (cell with vacuum): from 4 s (11 atoms, 144 k-points, 3 steps) to 2.0 min (44 atoms, 36 k-points, 7 steps) on 16 vCPUs (AMD EPYC), summing to 3.1 min.", "r²SCAN single point (11 atoms, 289 k-points, cell with vacuum): 13 s on 4 vCPUs (Intel Xeon).", "r²SCAN single point, 5 runs: from 7 s (11 atoms, 1,445 k-points) to 78 s (44 atoms, 68 k-points, cell with vacuum) on 16 vCPUs, summing to 3.6 min.", "r²SCAN single point with band energies (11 atoms, 289 k-points, bands at 19 k-points, cell with vacuum): 15 s on 4 vCPUs (Intel Xeon).", "r²SCAN single point with band energies, 2 runs (44 atoms, 68 k-points, bands at 29 k-points, cell with vacuum): 71 to 87 s each on 16 vCPUs.", "Together these used 5.1 vCPU-hours.", "These runs were for 3 cuts of its faces together."]}}